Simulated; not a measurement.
{"material": "amorphous Hf₂Lu₂O₇ on GaN", "family": "amorphous insulators on GaN and silicon carbide", "design": {"channel": "GaN", "host": "Hf", "guest": "Lu", "share": 0.5, "nitrogen": 0}, "what": "one periodic stack of amorphous Hf₂Lu₂O₇ and GaN(0001), with two interfaces", "formula": "Ga120Hf20Lu20H18N120O79", "method": "Quenched from the melt with the learned potential PET-MAD, and partly relaxed in r²SCAN with the channel's inner planes held. The barriers use this stack's line-up, HSE06 edges for the channel, and dielectric-dependent PBE0 edges for the vibrating glass. The channel is two mirrored halves, whose backs are capped with hydrogen and face each other across a gap.", "check_against_measurements": {"summary": "Barriers for holes were compared with 18 photoemission values from three groups, mostly of simple oxides on GaN. A change of insulator within one group's values was 0.63 eV off, against 1.03 eV for predicting no change, but among the metal oxides alone it was hardly better than predicting no change. Barriers for electrons failed the same check (1.6 eV off, no better than no change), and oxynitrides, the interface's own dipole and the other properties are unchecked.", "properties": {"barrier for holes": {"bar": "missed, with an error in a change of 0.63 eV, where 0.5 was allowed and predicting no change gives 1.03", "least_change_taken_as_resolved": "0.65 eV"}}, "failed": {"barrier for electrons": "an error in a change of 1.63 eV, against a bar of 0.50 and 1.60 for predicting no change"}}, "known_limit": "Against 12 measured cases on GaN and SiC, ten of this method's conduction edges were within about 0.8 eV, as often high as low. MgO's was about 3 eV too low, and that of an oxide of Al and Ti 1.5 eV too high. So a change in the barrier for electrons between insulators was no better than predicting none.", "caveats": ["By our own rule, a cell is partly crystallised if its cations' strongest Bragg peak is over half a perfect crystal's. Glassy ones have 0.15 to 0.4 of it, and some lie between.", "The hybrid's gaps of these glasses can miss those of real films by about 2 eV either way. Silica's is 9.9 eV against a measured 8.9 (Afanas'ev and Stesmans, 2000), and MgO's barriers on GaN are 2.3 eV for holes and 0.1 for electrons, against a measured 1.2 and 2.8 (Supardan and colleagues, 2019)."], "against_photoemission": "This very pair wasn't compared. In the check's HfO₂ on GaN, the barrier for holes is 0.31 eV above the median of 2 series of measurements (whose values span 1.3 eV). This design may miss by another amount.", "quench_ps": 13.8, "partly_crystallised": false, "strongest_bragg_peak_of_the_cations": 0.222, "barriers_ev": {"electrons": 1.79, "holes": 1.086}, "r2scan_gap_at_one_k_point_ev": 2.405, "largest_force_left_ev_angstrom": 0.096, "structure_from_learned_potential": {"lattice_angstrom": [[9.567, 5.524, 0.0], [-9.567, 5.524, 0.0], [0.0, 0.0, 47.477]], "sites_fractional": [["Ga", 0.0075, 0.5038, 0.5908], ["Ga", 0.1669, 0.8349, 0.5911], ["Ga", 0.9989, 0.0021, 0.5911], ["Ga", 0.1644, 0.3336, 0.591], ["Ga", 0.3305, 0.6674, 0.5886], ["Ga", 0.3307, 0.1697, 0.5922], ["Ga", 0.4977, 0.4987, 0.5887], ["Ga", 0.666, 0.8348, 0.5902], ["Ga", 0.4977, 0.0024, 0.5915], ["Ga", 0.661, 0.3295, 0.59], ["Ga", 0.8341, 0.6713, 0.5891], ["Ga", 0.8295, 0.1667, 0.5917], ["N", 0.1669, 0.6711, 0.5764], ["N", 0.3312, 0.0027, 0.578], ["N", 0.1651, 0.1663, 0.5773], ["N", 0.331, 0.5001, 0.5765], ["N", 0.4996, 0.8367, 0.5775], ["N", 0.4969, 0.3319, 0.577], ["N", 0.6655, 0.6677, 0.5768], ["N", 0.8323, 0.0012, 0.5777], ["N", 0.6641, 0.166, 0.577], ["N", 0.8333, 0.4994, 0.5787], ["N", 0.0024, 0.8373, 0.5771], ["N", 0.9962, 0.3328, 0.5777], ["Ga", 0.1664, 0.6675, 0.5357], ["Ga", 0.3331, 0.0006, 0.5367], ["Ga", 0.1668, 0.1664, 0.5365], ["Ga", 0.3325, 0.4994, 0.5358], ["Ga", 0.5003, 0.8345, 0.5362], ["Ga", 0.4992, 0.3323, 0.536], ["Ga", 0.6666, 0.667, 0.5358], ["Ga", 0.8337, 0.0005, 0.5364], ["Ga", 0.6665, 0.1662, 0.5362], ["Ga", 0.8335, 0.4995, 0.5367], ["Ga", 0.0011, 0.8346, 0.5361], ["Ga", 0.9993, 0.3329, 0.5366], ["N", 0.0, 0.5, 0.5228], ["N", 0.1667, 0.8333, 0.5228], ["N", 0.0, 0.0, 0.5228], ["N", 0.1667, 0.3333, 0.5228], ["N", 0.3333, 0.6667, 0.5228], ["N", 0.3333, 0.1667, 0.5228], ["N", 0.5, 0.5, 0.5228], ["N", 0.6667, 0.8333, 0.5228], ["N", 0.5, 0.0, 0.5228], ["N", 0.6667, 0.3333, 0.5228], ["N", 0.8333, 0.6667, 0.5228], ["N", 0.8333, 0.1667, 0.5228], ["Ga", 0.0, 0.5, 0.4816], ["Ga", 0.1667, 0.8333, 0.4816], ["Ga", 0.0, 0.0, 0.4816], ["Ga", 0.1667, 0.3333, 0.4816], ["Ga", 0.3333, 0.6667, 0.4816], ["Ga", 0.3333, 0.1667, 0.4816], ["Ga", 0.5, 0.5, 0.4816], ["Ga", 0.6667, 0.8333, 0.4816], ["Ga", 0.5, 0.0, 0.4816], ["Ga", 0.6667, 0.3333, 0.4816], ["Ga", 0.8333, 0.6667, 0.4816], ["Ga", 0.8333, 0.1667, 0.4816], ["N", 0.1667, 0.6667, 0.4681], ["N", 0.3333, 1.0, 0.4681], ["N", 0.1667, 0.1667, 0.4681], ["N", 0.3333, 0.5, 0.4681], ["N", 0.5, 0.8333, 0.4681], ["N", 0.5, 0.3333, 0.4681], ["N", 0.6667, 0.6667, 0.4681], ["N", 0.8333, 1.0, 0.4681], ["N", 0.6667, 0.1667, 0.4681], ["N", 0.8333, 0.5, 0.4681], ["N", 0.0, 0.8333, 0.4681], ["N", 1.0, 0.3333, 0.4681], ["Ga", 0.1667, 0.6667, 0.4269], ["Ga", 0.3333, 1.0, 0.4269], ["Ga", 0.1667, 0.1667, 0.4269], ["Ga", 0.3333, 0.5, 0.4269], ["Ga", 0.5, 0.8333, 0.4269], ["Ga", 0.5, 0.3333, 0.4269], ["Ga", 0.6667, 0.6667, 0.4269], ["Ga", 0.8333, 1.0, 0.4269], ["Ga", 0.6667, 0.1667, 0.4269], ["Ga", 0.8333, 0.5, 0.4269], ["Ga", 0.0, 0.8333, 0.4269], ["Ga", 1.0, 0.3333, 0.4269], ["N", 0.0, 0.5, 0.4134], ["N", 0.1667, 0.8333, 0.4134], ["N", 0.0, 0.0, 0.4134], ["N", 0.1667, 0.3333, 0.4134], ["N", 0.3333, 0.6667, 0.4134], ["N", 0.3333, 0.1667, 0.4134], ["N", 0.5, 0.5, 0.4134], ["N", 0.6667, 0.8333, 0.4134], ["N", 0.5, 0.0, 0.4134], ["N", 0.6667, 0.3333, 0.4134], ["N", 0.8333, 0.6667, 0.4134], ["N", 0.8333, 0.1667, 0.4134], ["Ga", 0.0, 0.5, 0.3722], ["Ga", 0.1667, 0.8333, 0.3722], ["Ga", 0.0, 0.0, 0.3722], ["Ga", 0.1667, 0.3333, 0.3722], ["Ga", 0.3333, 0.6667, 0.3722], ["Ga", 0.3333, 0.1667, 0.3722], ["Ga", 0.5, 0.5, 0.3722], ["Ga", 0.6667, 0.8333, 0.3722], ["Ga", 0.5, 0.0, 0.3722], ["Ga", 0.6667, 0.3333, 0.3722], ["Ga", 0.8333, 0.6667, 0.3722], ["Ga", 0.8333, 0.1667, 0.3722], ["N", 0.1667, 0.6667, 0.3587], ["N", 0.3333, 1.0, 0.3587], ["N", 0.1667, 0.1667, 0.3587], ["N", 0.3333, 0.5, 0.3587], ["N", 0.5, 0.8333, 0.3587], ["N", 0.5, 0.3333, 0.3587], ["N", 0.6667, 0.6667, 0.3587], ["N", 0.8333, 1.0, 0.3587], ["N", 0.6667, 0.1667, 0.3587], ["N", 0.8333, 0.5, 0.3587], ["N", 0.0, 0.8333, 0.3587], ["N", 1.0, 0.3333, 0.3587], ["H", 0.3333, 1.0, 0.3372], ["H", 0.1667, 0.1667, 0.3372], ["H", 0.3333, 0.5, 0.3372], ["H", 0.5, 0.8333, 0.3372], ["H", 0.6667, 0.6667, 0.3372], ["H", 0.6667, 0.1667, 0.3372], ["H", 0.8333, 0.5, 0.3372], ["H", 0.0, 0.8333, 0.3372], ["H", 1.0, 0.3333, 0.3372], ["Ga", 0.9982, 0.5003, 0.0006], ["Ga", 0.1699, 0.8315, 0.0009], ["Ga", 0.0014, 0.9957, 0.9977], ["Ga", 0.1726, 0.3373, 0.9992], ["Ga", 0.336, 0.6656, 0.9999], ["Ga", 0.3299, 0.162, 0.0018], ["Ga", 0.5008, 0.493, 1.0], ["Ga", 0.6677, 0.8324, 0.9999], ["Ga", 0.4967, 0.9955, 0.0004], ["Ga", 0.6663, 0.3305, 0.0004], ["Ga", 0.8336, 0.6632, 0.9993], ["Ga", 0.8369, 0.1664, 0.0018], ["N", 0.1675, 0.6635, 0.0133], ["N", 0.3337, 0.998, 0.0148], ["N", 0.1631, 0.1661, 0.0127], ["N", 0.3372, 0.5001, 0.0135], ["N", 0.5014, 0.8311, 0.0139], ["N", 0.499, 0.3275, 0.0143], ["N", 0.6666, 0.6638, 0.0125], ["N", 0.8373, 0.9988, 0.0131], ["N", 0.6671, 0.1634, 0.0131], ["N", 0.8318, 0.4979, 0.014], ["N", 0.0005, 0.8297, 0.013], ["N", 0.0035, 0.3349, 0.0132], ["Ga", 0.1671, 0.6663, 0.0547], ["Ga", 0.3337, 0.9998, 0.0553], ["Ga", 0.1654, 0.1665, 0.0543], ["Ga", 0.334, 0.5001, 0.0545], ["Ga", 0.5003, 0.833, 0.0547], ["Ga", 0.5001, 0.3328, 0.055], ["Ga", 0.6667, 0.6662, 0.0542], ["Ga", 0.8343, 0.9995, 0.0545], ["Ga", 0.6664, 0.1662, 0.0546], ["Ga", 0.8331, 0.5, 0.0548], ["Ga", 0.9999, 0.833, 0.0543], ["Ga", 0.0011, 0.3339, 0.0546], ["N", 0.0, 0.5, 0.0682], ["N", 0.1667, 0.8333, 0.0682], ["N", 0.0, 0.0, 0.0682], ["N", 0.1667, 0.3333, 0.0682], ["N", 0.3333, 0.6667, 0.0682], ["N", 0.3333, 0.1667, 0.0682], ["N", 0.5, 0.5, 0.0682], ["N", 0.6667, 0.8333, 0.0682], ["N", 0.5, 0.0, 0.0682], ["N", 0.6667, 0.3333, 0.0682], ["N", 0.8333, 0.6667, 0.0682], ["N", 0.8333, 0.1667, 0.0682], ["Ga", 0.0, 0.5, 0.1094], ["Ga", 0.1667, 0.8333, 0.1094], ["Ga", 0.0, 0.0, 0.1094], ["Ga", 0.1667, 0.3333, 0.1094], ["Ga", 0.3333, 0.6667, 0.1094], ["Ga", 0.3333, 0.1667, 0.1094], ["Ga", 0.5, 0.5, 0.1094], ["Ga", 0.6667, 0.8333, 0.1094], ["Ga", 0.5, 0.0, 0.1094], ["Ga", 0.6667, 0.3333, 0.1094], ["Ga", 0.8333, 0.6667, 0.1094], ["Ga", 0.8333, 0.1667, 0.1094], ["N", 0.1667, 0.6667, 0.1229], ["N", 0.3333, 1.0, 0.1229], ["N", 0.1667, 0.1667, 0.1229], ["N", 0.3333, 0.5, 0.1229], ["N", 0.5, 0.8333, 0.1229], ["N", 0.5, 0.3333, 0.1229], ["N", 0.6667, 0.6667, 0.1229], ["N", 0.8333, 1.0, 0.1229], ["N", 0.6667, 0.1667, 0.1229], ["N", 0.8333, 0.5, 0.1229], ["N", 0.0, 0.8333, 0.1229], ["N", 1.0, 0.3333, 0.1229], ["Ga", 0.1667, 0.6667, 0.1641], ["Ga", 0.3333, 1.0, 0.1641], ["Ga", 0.1667, 0.1667, 0.1641], ["Ga", 0.3333, 0.5, 0.1641], ["Ga", 0.5, 0.8333, 0.1641], ["Ga", 0.5, 0.3333, 0.1641], ["Ga", 0.6667, 0.6667, 0.1641], ["Ga", 0.8333, 1.0, 0.1641], ["Ga", 0.6667, 0.1667, 0.1641], ["Ga", 0.8333, 0.5, 0.1641], ["Ga", 0.0, 0.8333, 0.1641], ["Ga", 1.0, 0.3333, 0.1641], ["N", 0.0, 0.5, 0.1776], ["N", 0.1667, 0.8333, 0.1776], ["N", 0.0, 0.0, 0.1776], ["N", 0.1667, 0.3333, 0.1776], ["N", 0.3333, 0.6667, 0.1776], ["N", 0.3333, 0.1667, 0.1776], ["N", 0.5, 0.5, 0.1776], ["N", 0.6667, 0.8333, 0.1776], ["N", 0.5, 0.0, 0.1776], ["N", 0.6667, 0.3333, 0.1776], ["N", 0.8333, 0.6667, 0.1776], ["N", 0.8333, 0.1667, 0.1776], ["Ga", 0.0, 0.5, 0.2188], ["Ga", 0.1667, 0.8333, 0.2188], ["Ga", 0.0, 0.0, 0.2188], ["Ga", 0.1667, 0.3333, 0.2188], ["Ga", 0.3333, 0.6667, 0.2188], ["Ga", 0.3333, 0.1667, 0.2188], ["Ga", 0.5, 0.5, 0.2188], ["Ga", 0.6667, 0.8333, 0.2188], ["Ga", 0.5, 0.0, 0.2188], ["Ga", 0.6667, 0.3333, 0.2188], ["Ga", 0.8333, 0.6667, 0.2188], ["Ga", 0.8333, 0.1667, 0.2188], ["N", 0.1667, 0.6667, 0.2323], ["N", 0.3333, 1.0, 0.2323], ["N", 0.1667, 0.1667, 0.2323], ["N", 0.3333, 0.5, 0.2323], ["N", 0.5, 0.8333, 0.2323], ["N", 0.5, 0.3333, 0.2323], ["N", 0.6667, 0.6667, 0.2323], ["N", 0.8333, 1.0, 0.2323], ["N", 0.6667, 0.1667, 0.2323], ["N", 0.8333, 0.5, 0.2323], ["N", 0.0, 0.8333, 0.2323], ["N", 1.0, 0.3333, 0.2323], ["H", 0.3333, 1.0, 0.2538], ["H", 0.1667, 0.1667, 0.2538], ["H", 0.3333, 0.5, 0.2538], ["H", 0.5, 0.8333, 0.2538], ["H", 0.6667, 0.6667, 0.2538], ["H", 0.6667, 0.1667, 0.2538], ["H", 0.8333, 0.5, 0.2538], ["H", 0.0, 0.8333, 0.2538], ["H", 1.0, 0.3333, 0.2538], ["O", 0.1804, 0.3738, 0.9599], ["Hf", 0.3434, 0.8143, 0.9344], ["O", 0.1726, 0.3609, 0.74], ["O", 0.8098, 0.3318, 0.6759], ["O", 0.3269, 0.1776, 0.6318], ["O", 0.8157, 0.1051, 0.7677], ["O", 0.7618, 0.7823, 0.7813], ["O", 0.6892, 0.8546, 0.9614], ["O", 0.0761, 0.4877, 0.7841], ["O", 0.3976, 0.0684, 0.8288], ["O", 0.9827, 0.1491, 0.6782], ["O", 0.0362, 0.2621, 0.9051], ["Lu", 0.5981, 0.5067, 0.8845], ["Hf", 0.8163, 0.4918, 0.9348], ["Lu", 0.3444, 0.13, 0.8688], ["O", 0.5139, 0.9288, 0.9104], ["O", 0.2114, 0.7218, 0.8215], ["O", 0.8283, 0.6497, 0.9599], ["Hf", 0.1476, 0.1911, 0.6577], ["Hf", 0.662, 0.8791, 0.7656], ["O", 0.74, 0.4614, 0.796], ["Hf", 0.4609, 0.8476, 0.7069], ["O", 0.3132, 0.8641, 0.6831], ["Lu", 0.1764, 0.8882, 0.8123], ["O", 0.4918, 0.9772, 0.9618], ["O", 0.1714, 0.4509, 0.853], ["Hf", 0.9867, 0.7725, 0.8732], ["Lu", 0.9754, 0.5541, 0.8181], ["Hf", 0.4899, 0.6576, 0.647], ["O", 0.4951, 0.175, 0.6766], ["Lu", 0.2763, 0.4905, 0.7064], ["O", 0.6061, 0.6637, 0.8555], ["Hf", 0.0193, 0.3144, 0.7635], ["O", 0.0505, 0.7247, 0.7799], ["O", 0.4791, 0.7905, 0.7851], ["O", 0.3565, 0.3227, 0.8134], ["O", 0.9277, 0.1742, 0.8562], ["O", 0.6307, 0.1478, 0.7991], ["O", 0.6439, 0.3774, 0.912], ["Lu", 0.541, 0.2969, 0.8159], ["O", 0.3764, 0.6798, 0.6779], ["O", 0.9168, 0.4082, 0.9108], ["O", 0.3447, 0.671, 0.9608], ["O", 0.8569, 0.6866, 0.6275], ["Hf", 0.1858, 0.6624, 0.6596], ["O", 0.174, 0.8408, 0.6315], ["O", 0.0443, 0.2311, 0.8015], ["O", 0.652, 0.8185, 0.6296], ["O", 0.6272, 0.9874, 0.6787], ["O", 0.3385, 0.9209, 0.7835], ["Hf", 0.7137, 0.6684, 0.7038], ["Hf", 0.9737, 0.0697, 0.8852], ["O", 0.8519, 0.1796, 0.9616], ["Hf", 0.9845, 0.379, 0.8718], ["O", 0.1512, 0.3149, 0.6282], ["O", 0.0054, 0.6716, 0.6741], ["Hf", 0.1762, 0.9738, 0.9369], ["Lu", 0.5636, 0.7973, 0.8847], ["O", 0.0275, 0.9324, 0.9058], ["O", 0.0355, 0.535, 0.6293], ["O", 0.7831, 0.9619, 0.9056], ["Lu", 0.9091, 0.4876, 0.7068], ["Lu", 0.2497, 0.7317, 0.8679], ["O", 0.7873, 0.1365, 0.6297], ["Hf", 0.9966, 0.834, 0.6549], ["O", 0.4943, 0.4993, 0.6278], ["Lu", 0.7565, 0.7916, 0.8276], ["O", 0.6609, 0.3377, 0.9615], ["Hf", 0.4839, 0.9434, 0.8137], ["Hf", 0.3326, 0.0188, 0.6562], ["O", 0.3492, 0.1065, 0.9132], ["Hf", 0.4715, 0.2918, 0.9375], ["Lu", 0.3858, 0.5339, 0.9332], ["O", 0.3268, 0.6622, 0.6275], ["O", 0.2003, 0.8427, 0.9623], ["Lu", 0.5009, 0.3726, 0.6628], ["O", 0.48, 0.4532, 0.9619], ["O", 0.8166, 0.6068, 0.7298], ["O", 0.8656, 0.3509, 0.8377], ["O", 0.8394, 0.8239, 0.6791], ["O", 0.654, 0.3248, 0.6295], ["O", 0.5314, 0.3256, 0.8578], ["Lu", 0.6808, 0.179, 0.7555], ["O", 0.0093, 0.9677, 0.9591], ["O", 0.328, 0.6908, 0.7318], ["Lu", 0.2517, 0.7025, 0.7737], ["O", 0.1569, 0.008, 0.6724], ["O", 0.1702, 0.1622, 0.8612], ["O", 0.1925, 0.8115, 0.9094], ["O", 0.8354, 0.6428, 0.9025], ["O", 0.7136, 0.5071, 0.6802], ["O", 0.9867, 0.9924, 0.6306], ["Lu", 0.8096, 0.8005, 0.9331], ["Lu", 0.8391, 0.6453, 0.7729], ["O", 0.1104, 0.5163, 0.6895], ["O", 0.3039, 0.3368, 0.6807], ["O", 0.3121, 0.1446, 0.9631], ["O", 0.6384, 0.7773, 0.7277], ["O", 0.1823, 0.8959, 0.8589], ["O", 0.5309, 0.5795, 0.683], ["O", 0.3396, 0.6647, 0.9029], ["O", 0.4609, 0.8548, 0.8516], ["O", 0.9259, 0.722, 0.8302], ["O", 0.8732, 0.3448, 0.7406], ["Hf", 0.0048, 0.3372, 0.9417], ["O", 0.4845, 0.0234, 0.6299], ["Lu", 0.8303, 0.1603, 0.8168], ["Lu", 0.8392, 0.4995, 0.6458], ["Lu", 0.8103, 0.9926, 0.659], ["O", 0.9731, 0.4856, 0.9614], ["O", 0.6928, 0.9437, 0.8155], ["O", 0.9042, 0.901, 0.8591], ["Lu", 0.6762, 0.0137, 0.94], ["Hf", 0.1916, 0.3014, 0.8318], ["O", 0.0219, 0.5928, 0.8653], ["Hf", 0.6587, 0.1644, 0.6569], ["O", 0.5689, 0.9807, 0.7387], ["O", 0.5942, 0.6655, 0.9146], ["O", 0.405, 0.3802, 0.9083]]}, "structure_after_r2scan": {"lattice_angstrom": [[9.567, 5.524, 0.0], [-9.567, 5.524, 0.0], [0.0, 0.0, 47.477]], "sites_fractional": [["Ga", 0.0091, 0.5051, 0.5914], ["Ga", 0.1682, 0.836, 0.5914], ["Ga", 0.9999, 0.0031, 0.5912], ["Ga", 0.1654, 0.3343, 0.5915], ["Ga", 0.3313, 0.6681, 0.5889], ["Ga", 0.3315, 0.1706, 0.5926], ["Ga", 0.4982, 0.4993, 0.5891], ["Ga", 0.6666, 0.8356, 0.5906], ["Ga", 0.4988, 0.0038, 0.5918], ["Ga", 0.6621, 0.331, 0.5904], ["Ga", 0.8352, 0.6727, 0.5895], ["Ga", 0.8303, 0.1676, 0.5919], ["N", 0.168, 0.6722, 0.5766], ["N", 0.3323, 0.0039, 0.5781], ["N", 0.1661, 0.1674, 0.5775], ["N", 0.3319, 0.501, 0.5768], ["N", 0.5005, 0.8377, 0.5778], ["N", 0.4978, 0.333, 0.5772], ["N", 0.6663, 0.6686, 0.5771], ["N", 0.8329, 0.0019, 0.5779], ["N", 0.6651, 0.1674, 0.5772], ["N", 0.8347, 0.5009, 0.5789], ["N", 0.0035, 0.8383, 0.5773], ["N", 0.9975, 0.3339, 0.578], ["Ga", 0.1665, 0.6677, 0.5359], ["Ga", 0.3332, 0.0008, 0.5369], ["Ga", 0.167, 0.1667, 0.5367], ["Ga", 0.3326, 0.4995, 0.536], ["Ga", 0.5004, 0.8347, 0.5365], ["Ga", 0.4992, 0.3325, 0.5362], ["Ga", 0.6667, 0.6671, 0.536], ["Ga", 0.8337, 0.0006, 0.5366], ["Ga", 0.6665, 0.1664, 0.5364], ["Ga", 0.8338, 0.4998, 0.5369], ["Ga", 0.0014, 0.8348, 0.5363], ["Ga", 0.9995, 0.3331, 0.5368], ["N", 0.0, 0.5, 0.5228], ["N", 0.1667, 0.8333, 0.5228], ["N", 0.0, 0.0, 0.5228], ["N", 0.1667, 0.3333, 0.5228], ["N", 0.3333, 0.6667, 0.5228], ["N", 0.3333, 0.1667, 0.5228], ["N", 0.5, 0.5, 0.5228], ["N", 0.6667, 0.8333, 0.5228], ["N", 0.5, 0.0, 0.5228], ["N", 0.6667, 0.3333, 0.5228], ["N", 0.8333, 0.6667, 0.5228], ["N", 0.8333, 0.1667, 0.5228], ["Ga", 0.0, 0.5, 0.4816], ["Ga", 0.1667, 0.8333, 0.4816], ["Ga", 0.0, 0.0, 0.4816], ["Ga", 0.1667, 0.3333, 0.4816], ["Ga", 0.3333, 0.6667, 0.4816], ["Ga", 0.3333, 0.1667, 0.4816], ["Ga", 0.5, 0.5, 0.4816], ["Ga", 0.6667, 0.8333, 0.4816], ["Ga", 0.5, 0.0, 0.4816], ["Ga", 0.6667, 0.3333, 0.4816], ["Ga", 0.8333, 0.6667, 0.4816], ["Ga", 0.8333, 0.1667, 0.4816], ["N", 0.1667, 0.6667, 0.4681], ["N", 0.3333, 1.0, 0.4681], ["N", 0.1667, 0.1667, 0.4681], ["N", 0.3333, 0.5, 0.4681], ["N", 0.5, 0.8333, 0.4681], ["N", 0.5, 0.3333, 0.4681], ["N", 0.6667, 0.6667, 0.4681], ["N", 0.8333, 1.0, 0.4681], ["N", 0.6667, 0.1667, 0.4681], ["N", 0.8333, 0.5, 0.4681], ["N", 0.0, 0.8333, 0.4681], ["N", 1.0, 0.3333, 0.4681], ["Ga", 0.1667, 0.6667, 0.4269], ["Ga", 0.3333, 1.0, 0.4269], ["Ga", 0.1667, 0.1667, 0.4269], ["Ga", 0.3333, 0.5, 0.4269], ["Ga", 0.5, 0.8333, 0.4269], ["Ga", 0.5, 0.3333, 0.4269], ["Ga", 0.6667, 0.6667, 0.4269], ["Ga", 0.8333, 1.0, 0.4269], ["Ga", 0.6667, 0.1667, 0.4269], ["Ga", 0.8333, 0.5, 0.4269], ["Ga", 0.0, 0.8333, 0.4269], ["Ga", 1.0, 0.3333, 0.4269], ["N", 0.0, 0.5, 0.4134], ["N", 0.1667, 0.8333, 0.4134], ["N", 0.0, 0.0, 0.4134], ["N", 0.1667, 0.3333, 0.4134], ["N", 0.3333, 0.6667, 0.4134], ["N", 0.3333, 0.1667, 0.4134], ["N", 0.5, 0.5, 0.4134], ["N", 0.6667, 0.8333, 0.4134], ["N", 0.5, 0.0, 0.4134], ["N", 0.6667, 0.3333, 0.4134], ["N", 0.8333, 0.6667, 0.4134], ["N", 0.8333, 0.1667, 0.4134], ["Ga", 0.0, 0.5, 0.3722], ["Ga", 0.1667, 0.8333, 0.3722], ["Ga", 0.0, 0.0, 0.3722], ["Ga", 0.1667, 0.3333, 0.3722], ["Ga", 0.3333, 0.6667, 0.3722], ["Ga", 0.3333, 0.1667, 0.3722], ["Ga", 0.5, 0.5, 0.3722], ["Ga", 0.6667, 0.8333, 0.3722], ["Ga", 0.5, 0.0, 0.3722], ["Ga", 0.6667, 0.3333, 0.3722], ["Ga", 0.8333, 0.6667, 0.3722], ["Ga", 0.8333, 0.1667, 0.3722], ["N", 0.1667, 0.6667, 0.3587], ["N", 0.3333, 1.0, 0.3587], ["N", 0.1667, 0.1667, 0.3587], ["N", 0.3333, 0.5, 0.3587], ["N", 0.5, 0.8333, 0.3587], ["N", 0.5, 0.3333, 0.3587], ["N", 0.6667, 0.6667, 0.3587], ["N", 0.8333, 1.0, 0.3587], ["N", 0.6667, 0.1667, 0.3587], ["N", 0.8333, 0.5, 0.3587], ["N", 0.0, 0.8333, 0.3587], ["N", 1.0, 0.3333, 0.3587], ["H", 0.3333, 1.0, 0.3372], ["H", 0.1667, 0.1667, 0.3372], ["H", 0.3333, 0.5, 0.3372], ["H", 0.5, 0.8333, 0.3372], ["H", 0.6667, 0.6667, 0.3372], ["H", 0.6667, 0.1667, 0.3372], ["H", 0.8333, 0.5, 0.3372], ["H", 0.0, 0.8333, 0.3372], ["H", 1.0, 0.3333, 0.3372], ["Ga", 0.9977, 0.5004, 0.0001], ["Ga", 0.1697, 0.8325, 0.0007], ["Ga", 0.0009, 0.9953, 0.9975], ["Ga", 0.1719, 0.3378, 0.999], ["Ga", 0.3361, 0.6661, 0.0004], ["Ga", 0.3296, 0.1618, 0.0013], ["Ga", 0.4998, 0.4929, 0.9998], ["Ga", 0.6675, 0.8322, 0.0001], ["Ga", 0.4975, 0.9962, 0.0011], ["Ga", 0.6654, 0.3306, 0.0], ["Ga", 0.8332, 0.663, 0.9991], ["Ga", 0.8378, 0.1672, 0.002], ["N", 0.167, 0.6639, 0.0132], ["N", 0.3336, 0.9985, 0.0148], ["N", 0.163, 0.1664, 0.0125], ["N", 0.3367, 0.5, 0.0136], ["N", 0.5018, 0.8314, 0.0143], ["N", 0.4985, 0.3275, 0.0142], ["N", 0.6663, 0.6634, 0.0126], ["N", 0.8375, 0.9993, 0.0132], ["N", 0.6682, 0.1648, 0.0132], ["N", 0.8314, 0.4977, 0.0138], ["N", 0.0002, 0.8297, 0.0129], ["N", 0.0038, 0.3359, 0.0134], ["Ga", 0.1667, 0.6664, 0.0545], ["Ga", 0.3335, 0.9999, 0.0552], ["Ga", 0.1653, 0.1665, 0.054], ["Ga", 0.3338, 0.4999, 0.0545], ["Ga", 0.5004, 0.833, 0.0549], ["Ga", 0.4999, 0.3327, 0.0548], ["Ga", 0.6666, 0.6661, 0.0541], ["Ga", 0.8345, 0.9996, 0.0544], ["Ga", 0.6666, 0.1667, 0.0546], ["Ga", 0.833, 0.5001, 0.0546], ["Ga", 0.9998, 0.8329, 0.0541], ["Ga", 0.0013, 0.3343, 0.0546], ["N", 0.0, 0.5, 0.0682], ["N", 0.1667, 0.8333, 0.0682], ["N", 0.0, 0.0, 0.0682], ["N", 0.1667, 0.3333, 0.0682], ["N", 0.3333, 0.6667, 0.0682], ["N", 0.3333, 0.1667, 0.0682], ["N", 0.5, 0.5, 0.0682], ["N", 0.6667, 0.8333, 0.0682], ["N", 0.5, 0.0, 0.0682], ["N", 0.6667, 0.3333, 0.0682], ["N", 0.8333, 0.6667, 0.0682], ["N", 0.8333, 0.1667, 0.0682], ["Ga", 0.0, 0.5, 0.1094], ["Ga", 0.1667, 0.8333, 0.1094], ["Ga", 0.0, 0.0, 0.1094], ["Ga", 0.1667, 0.3333, 0.1094], ["Ga", 0.3333, 0.6667, 0.1094], ["Ga", 0.3333, 0.1667, 0.1094], ["Ga", 0.5, 0.5, 0.1094], ["Ga", 0.6667, 0.8333, 0.1094], ["Ga", 0.5, 0.0, 0.1094], ["Ga", 0.6667, 0.3333, 0.1094], ["Ga", 0.8333, 0.6667, 0.1094], ["Ga", 0.8333, 0.1667, 0.1094], ["N", 0.1667, 0.6667, 0.1229], ["N", 0.3333, 1.0, 0.1229], ["N", 0.1667, 0.1667, 0.1229], ["N", 0.3333, 0.5, 0.1229], ["N", 0.5, 0.8333, 0.1229], ["N", 0.5, 0.3333, 0.1229], ["N", 0.6667, 0.6667, 0.1229], ["N", 0.8333, 1.0, 0.1229], ["N", 0.6667, 0.1667, 0.1229], ["N", 0.8333, 0.5, 0.1229], ["N", 0.0, 0.8333, 0.1229], ["N", 1.0, 0.3333, 0.1229], ["Ga", 0.1667, 0.6667, 0.1641], ["Ga", 0.3333, 1.0, 0.1641], ["Ga", 0.1667, 0.1667, 0.1641], ["Ga", 0.3333, 0.5, 0.1641], ["Ga", 0.5, 0.8333, 0.1641], ["Ga", 0.5, 0.3333, 0.1641], ["Ga", 0.6667, 0.6667, 0.1641], ["Ga", 0.8333, 1.0, 0.1641], ["Ga", 0.6667, 0.1667, 0.1641], ["Ga", 0.8333, 0.5, 0.1641], ["Ga", 0.0, 0.8333, 0.1641], ["Ga", 1.0, 0.3333, 0.1641], ["N", 0.0, 0.5, 0.1776], ["N", 0.1667, 0.8333, 0.1776], ["N", 0.0, 0.0, 0.1776], ["N", 0.1667, 0.3333, 0.1776], ["N", 0.3333, 0.6667, 0.1776], ["N", 0.3333, 0.1667, 0.1776], ["N", 0.5, 0.5, 0.1776], ["N", 0.6667, 0.8333, 0.1776], ["N", 0.5, 0.0, 0.1776], ["N", 0.6667, 0.3333, 0.1776], ["N", 0.8333, 0.6667, 0.1776], ["N", 0.8333, 0.1667, 0.1776], ["Ga", 0.0, 0.5, 0.2188], ["Ga", 0.1667, 0.8333, 0.2188], ["Ga", 0.0, 0.0, 0.2188], ["Ga", 0.1667, 0.3333, 0.2188], ["Ga", 0.3333, 0.6667, 0.2188], ["Ga", 0.3333, 0.1667, 0.2188], ["Ga", 0.5, 0.5, 0.2188], ["Ga", 0.6667, 0.8333, 0.2188], ["Ga", 0.5, 0.0, 0.2188], ["Ga", 0.6667, 0.3333, 0.2188], ["Ga", 0.8333, 0.6667, 0.2188], ["Ga", 0.8333, 0.1667, 0.2188], ["N", 0.1667, 0.6667, 0.2323], ["N", 0.3333, 1.0, 0.2323], ["N", 0.1667, 0.1667, 0.2323], ["N", 0.3333, 0.5, 0.2323], ["N", 0.5, 0.8333, 0.2323], ["N", 0.5, 0.3333, 0.2323], ["N", 0.6667, 0.6667, 0.2323], ["N", 0.8333, 1.0, 0.2323], ["N", 0.6667, 0.1667, 0.2323], ["N", 0.8333, 0.5, 0.2323], ["N", 0.0, 0.8333, 0.2323], ["N", 1.0, 0.3333, 0.2323], ["H", 0.3333, 1.0, 0.2538], ["H", 0.1667, 0.1667, 0.2538], ["H", 0.3333, 0.5, 0.2538], ["H", 0.5, 0.8333, 0.2538], ["H", 0.6667, 0.6667, 0.2538], ["H", 0.6667, 0.1667, 0.2538], ["H", 0.8333, 0.5, 0.2538], ["H", 0.0, 0.8333, 0.2538], ["H", 1.0, 0.3333, 0.2538], ["O", 0.1765, 0.3743, 0.9599], ["Hf", 0.3465, 0.8192, 0.9358], ["O", 0.1613, 0.3526, 0.7395], ["O", 0.8115, 0.336, 0.6766], ["O", 0.3291, 0.18, 0.6321], ["O", 0.8078, 0.1144, 0.7687], ["O", 0.7403, 0.7647, 0.7796], ["O", 0.6889, 0.853, 0.9618], ["O", 0.0977, 0.491, 0.7857], ["O", 0.3734, 0.0608, 0.8275], ["O", 0.9881, 0.1503, 0.6787], ["O", 0.0312, 0.2592, 0.9044], ["Lu", 0.5878, 0.5024, 0.8834], ["Hf", 0.8094, 0.4883, 0.9343], ["Lu", 0.3244, 0.1278, 0.8676], ["O", 0.5153, 0.9323, 0.9114], ["O", 0.2295, 0.7424, 0.8219], ["O", 0.8245, 0.6467, 0.9599], ["Hf", 0.1532, 0.1938, 0.658], ["Hf", 0.6572, 0.888, 0.7659], ["O", 0.6739, 0.3958, 0.7807], ["Hf", 0.4753, 0.8538, 0.7079], ["O", 0.3206, 0.8674, 0.6829], ["Lu", 0.1683, 0.893, 0.8099], ["O", 0.4944, 0.9789, 0.9628], ["O", 0.1528, 0.4459, 0.8513], ["Hf", 0.9641, 0.7625, 0.8703], ["Lu", 0.0098, 0.5649, 0.8195], ["Hf", 0.4909, 0.6598, 0.6472], ["O", 0.4983, 0.1796, 0.6769], ["Lu", 0.2718, 0.4901, 0.7068], ["O", 0.5926, 0.662, 0.8554], ["Hf", 0.0137, 0.3152, 0.7639], ["O", 0.0319, 0.7026, 0.7824], ["O", 0.4686, 0.7902, 0.7841], ["O", 0.3432, 0.3209, 0.8097], ["O", 0.8858, 0.1618, 0.8591], ["O", 0.6122, 0.1344, 0.8017], ["O", 0.6363, 0.377, 0.9114], ["Lu", 0.5125, 0.2778, 0.8132], ["O", 0.3775, 0.6798, 0.6783], ["O", 0.9079, 0.4042, 0.9105], ["O", 0.3455, 0.6726, 0.9616], ["O", 0.859, 0.6897, 0.6279], ["Hf", 0.1912, 0.6681, 0.6603], ["O", 0.1771, 0.844, 0.6317], ["O", 0.0285, 0.2223, 0.8022], ["O", 0.6534, 0.8213, 0.6301], ["O", 0.6349, 0.9943, 0.6792], ["O", 0.3224, 0.92, 0.7813], ["Hf", 0.7168, 0.6774, 0.7042], ["Hf", 0.9626, 0.0664, 0.8839], ["O", 0.8544, 0.1817, 0.9618], ["Hf", 0.9694, 0.3721, 0.8714], ["O", 0.1565, 0.3194, 0.6288], ["O", 0.0095, 0.6775, 0.6747], ["Hf", 0.1714, 0.9732, 0.9358], ["Lu", 0.5623, 0.8011, 0.8851], ["O", 0.0169, 0.9284, 0.9047], ["O", 0.0373, 0.5385, 0.6298], ["O", 0.7784, 0.9572, 0.9059], ["Lu", 0.9075, 0.4945, 0.7073], ["Lu", 0.2487, 0.748, 0.8703], ["O", 0.7909, 0.1408, 0.63], ["Hf", 0.0007, 0.8381, 0.6551], ["O", 0.4955, 0.5015, 0.6282], ["Lu", 0.7396, 0.7813, 0.826], ["O", 0.6561, 0.3355, 0.9612], ["Hf", 0.4649, 0.9305, 0.8139], ["Hf", 0.3367, 0.0209, 0.6568], ["O", 0.339, 0.1127, 0.9119], ["Hf", 0.4644, 0.2919, 0.9367], ["Lu", 0.3838, 0.5371, 0.9328], ["O", 0.3291, 0.6654, 0.6278], ["O", 0.1994, 0.8454, 0.9623], ["Lu", 0.5054, 0.3773, 0.6634], ["O", 0.4751, 0.4524, 0.9619], ["O", 0.8241, 0.6237, 0.7307], ["O", 0.8657, 0.3596, 0.8352], ["O", 0.8439, 0.8295, 0.6796], ["O", 0.6566, 0.3297, 0.6298], ["O", 0.5112, 0.3214, 0.8556], ["Lu", 0.6735, 0.2022, 0.7586], ["O", 0.0059, 0.9647, 0.959], ["O", 0.3309, 0.6913, 0.7314], ["Lu", 0.2506, 0.7054, 0.771], ["O", 0.1608, 0.0107, 0.6728], ["O", 0.154, 0.1652, 0.8587], ["O", 0.2041, 0.8281, 0.9099], ["O", 0.8284, 0.6405, 0.902], ["O", 0.7201, 0.5135, 0.6819], ["O", 0.9902, 0.9958, 0.6307], ["Lu", 0.8074, 0.7979, 0.9324], ["Lu", 0.8133, 0.6163, 0.7741], ["O", 0.1098, 0.5216, 0.6905], ["O", 0.308, 0.3393, 0.6815], ["O", 0.3106, 0.1423, 0.9628], ["O", 0.6324, 0.7927, 0.7258], ["O", 0.1598, 0.8922, 0.8575], ["O", 0.5367, 0.5848, 0.683], ["O", 0.3363, 0.6699, 0.9037], ["O", 0.4616, 0.8674, 0.8534], ["O", 0.885, 0.6851, 0.8298], ["O", 0.8766, 0.3606, 0.743], ["Hf", 0.0029, 0.3373, 0.9409], ["O", 0.4883, 0.0271, 0.6302], ["Lu", 0.8136, 0.1546, 0.8173], ["Lu", 0.8426, 0.5036, 0.6461], ["Lu", 0.8153, 0.9968, 0.6589], ["O", 0.97, 0.4843, 0.961], ["O", 0.6811, 0.9348, 0.8134], ["O", 0.8935, 0.8998, 0.8563], ["Lu", 0.6788, 0.0138, 0.9406], ["Hf", 0.1851, 0.3066, 0.8293], ["O", 0.0248, 0.5998, 0.866], ["Hf", 0.6623, 0.1688, 0.6574], ["O", 0.5634, 0.9912, 0.74], ["O", 0.5904, 0.6647, 0.9145], ["O", 0.3973, 0.3818, 0.9079]]}, "definitions": "The barrier for holes is the channel's valence edge less the insulator's, and that for electrons is the insulator's conduction edge less the channel's. By our own rule, the glass's valence edge passes over one filled level for every 20 anions, which in oxides usually puts it 0.2 to 0.7 eV under the highest, and with nitrogen can put it further. Its conduction edge passes over up to as many empty levels that are spread over fewer than ten atoms.", "run_times": ["r²SCAN and HSE06 on the channel's crystal (4 atoms): 11 s on 16 vCPUs (Intel Xeon).", "melt, quench and vibrations of the glass with PET-MAD, 6 runs (99 atoms): 1,200 to 2,535 s each on 4 vCPUs (AMD EPYC, Intel Xeon).", "r²SCAN relaxation of the glass in the DFT code, 6 runs (99 atoms): 207 to 644 s each on 16 vCPUs (AMD EPYC, Intel Xeon).", "levels of the glass in the DFT code, once with HSE06 and twice with dielectric-dependent PBE0, 6 runs (99 atoms): 538 to 1,775 s each on 16 vCPUs (AMD EPYC, Intel Xeon).", "melt and quench of the insulator on the channel with PET-MAD, 10 runs (287 atoms): 1,375 to 1,988 s each on 16 vCPUs (AMD EPYC).", "r²SCAN relaxation of the stack in the DFT code, 10 runs (377 atoms): 572 to 1,233 s each on 16 vCPUs (AMD EPYC, Intel Xeon)."]}